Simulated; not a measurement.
{"formula": "MgWO4", "space_group": "P2/c", "property": "surface energy and band edges", "of": {"face": "(0 1 0)", "termination": "2 O, with Mg at 0.28 Å beneath it as cut"}, "method": {"name": "r²SCAN on a slab, with HSE06 for the band edges that are marked so", "program": "dft", "known_error": "In our tests on ten faces, ionisation energies were on average 0.4 eV off in HSE06 and 0.8 in r²SCAN, and up to 1.1 and 1.7 too low (MgO), and seven faces' affinities 0.3 and 0.4 eV off on average, and up to 0.9 and 1.2; the surface energy is untested."}, "notes": ["The cut breaks 17.3 Mg–O (2.16 Å) bonds per nm², for the two new faces together.", "The slab is bare and stoichiometric. A learned potential (PET-OMat) chose its cut and starting positions, from which r²SCAN relaxed it, with its middle held. A reconstruction may have been missed.", "The values leave out spin–orbit coupling.", "The remaining notes are on the crystal's structure and ground state.", "In a wide-gap oxide of Ti, V, Nb, Ta, Mo or W, the gap in r²SCAN is typically 0 to 15% below the measured edge of absorption, by our tests."], "caution": "The crystal's structure or ground state is in some doubt; see the notes after the results.", "values": {"surface_energy_J_per_m2": 0.66, "ionisation_energy_eV": 7.27, "electron_affinity_eV": 3.47, "ionisation_energy_hse06_eV": 8.05, "electron_affinity_hse06_eV": 3.17, "gap_at_face_eV": 3.8, "tensile_surface_stress_averaged_over_directions_N_per_m": 0.8, "outer_atoms_move_out_from_slab_middle_A": {"O": 0.03}}, "structure": {"cell": {"a": 4.685, "b": 5.687, "c": 4.923, "beta": 90.5}, "sites": [["Mg", "2e", 0, 0.1712, 0.25], ["W", "2f", 0.5, 0.6827, 0.25], ["O", "4g", 0.243, 0.1229, 0.5995], ["O", "4g", 0.284, 0.3925, 0.0634]], "relaxed_in": "r²SCAN", "starting_structure": "a measured one from the Crystallography Open Database", "slab": {"atoms": 36, "thickness_A": 17.1, "surface_cell": {"a": 4.68, "b": 4.92, "gamma": 90.5}}}, "ground_state": {"method": "r²SCAN", "program": "dft", "energy_above_hull_meV_per_atom": 0, "magnetic_order": "none"}, "notes_on_the_results": {"notes": ["The remaining notes are on the crystal's structure and ground state.", "Only estimates put some other structures of this formula higher, so one may still be lower. They rest partly on a stored DFT result in the DFT code's r²SCAN, and partly on a structure that a learned potential relaxed, and DFT didn't."]}, "run_times": {"this_property": ["The learned potential PET-OMat, first guess at the structure, which DFT may not use (12 atoms): 7 s on 4 vCPUs (Intel Xeon).", "The learned potential PET-OMat, screening and relaxations of candidate slabs, 3 runs (at most 128 atoms): from 65 s (1 face) to 9.6 min (14 faces) on 16 vCPUs, summing to 12 min.", "r²SCAN relaxation in a fixed cell, 8 runs (cell with vacuum): from 25 s (36 atoms, 16 k-points, 4 steps) to 3.2 min (36 atoms, 12 k-points, 8 steps) on 16 vCPUs, summing to 11 min.", "r²SCAN single point, 8 runs: from 12 s (12 atoms, 5×5×5 k-mesh) to 45 s (24 atoms, 25 k-points, cell with vacuum) on 4 vCPUs (Intel Xeon), summing to 3.4 min.", "r²SCAN single point, 7 runs (cell with vacuum): from 9 s (36 atoms, 15 k-points) to 25 s (60 atoms, 15 k-points) on 16 vCPUs (AMD EPYC), summing to 1.9 min.", "r²SCAN single point with band energies, 4 runs (cell with vacuum): from 19 s (36 atoms, 25 k-points, bands at 38 k-points) to 56 s (60 atoms, 15 k-points, bands at 29 k-points) on 16 vCPUs (AMD EPYC), summing to 2.7 min.", "r²SCAN single point with band energies, 2 runs (12 atoms, bands at 1 k-point): 5 s (48 k-points) and 6 s (54 k-points) on 4 vCPUs (Intel Xeon).", "HSE06 single point with band energies (12 atoms, 48 k-points, bands at 4 k-points): 82 s on 16 vCPUs (Intel Xeon).", "HSE06 single point, 4 runs (cell with vacuum): from 37 s (24 atoms, 9 k-points) to 3.5 min (36 atoms, 6 k-points) on 16 vCPUs (AMD EPYC), summing to 9.4 min.", "Together these used 11 vCPU-hours.", "These runs were for 4 cuts of its faces together."]}}